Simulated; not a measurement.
{"formula": "CaSeO4", "space_group": "P2_1/c", "property": "large polarons", "method": {"name": "r²SCAN, by Fröhlich's model and Feynman's solution of it, from the band masses, the Born charges and the vibrations at Γ", "program": "dft", "known_error": "In our tests on six simple semiconductors and halides, the electrons' coupling lay within 20% of the value that follows from measurements in five (listed by Devreese, arXiv:cond-mat/0004497) and was half of it in CuCl (whose measured phonon we took from memory), and holes, edges of d or f bands and compounds of Pb, Bi or Po weren't tested."}, "notes": ["Spin–orbit coupling is left out. Where an edge is made of the levels of Se, other than s levels, it can change that carrier's mass severalfold, and the other values change with the mass.", "Masses are in electron masses, at the polar phonons' energy from each band edge, and α is the Fröhlich coupling. The model leaves out short-range forces, which can trap a carrier whatever its α.", "Here k is in the reciprocal vectors of the cell that is given.", "The remaining notes are on the crystal's structure and ground state.", "A real form can lie above another if it is made at high pressure or temperature. DFT can also misrank two forms, as r²SCAN puts rutile above anatase, and hcp Co above bcc.", "The gap in r²SCAN is typically 20 to 30% too narrow, by our tests."], "caution": "Some of these results are doubtful; see the notes after them.", "values": {"electron_frohlich_coupling": 2.92, "electron_polaron_binding_meV": 152, "electron_polaron_mass_m_e": 1.0, "hole_frohlich_coupling": null, "hole_polaron_binding_meV": null, "hole_polaron_mass_m_e": null, "mean_longitudinal_polar_phonon_meV": 50}, "structure": {"cell": {"a": 6.691, "b": 7.088, "c": 8.316, "beta": 127.12}, "sites": [["Ca", "4e", 0.1876, 0.149, 0.2788], ["Se", "4e", 0.3107, 0.6621, 0.195], ["O", "4e", 0.1197, 0.6546, 0.607], ["O", "4e", 0.1772, 0.5008, 0.2438], ["O", "4e", 0.3432, 0.6018, 0.0208], ["O", "4e", 0.3993, 0.2095, 0.1131]], "relaxed_in": "r²SCAN", "starting_structure": "a calculated one from the Materials Project"}, "ground_state": {"method": "r²SCAN", "program": "dft", "energy_above_hull_meV_per_atom": 8, "magnetic_order": "none"}, "notes_on_the_results": {"notes": ["ε∞ is 2.98 and ε₀ is 9.34, and 1/ε∞ − 1/ε₀, as a mean over directions, is 0.228. The longitudinal polar modes that screen most lie between 32 and 116 meV. One mean stands for them only roughly.", "Electrons, at Γ: the conductivity mass is 0.56, and α uses ⟨√m⟩² = 0.56. Summed over the polar modes, α is 2.92, and with a mean phonon of 50 meV the length √(ħ/2mω) is 11.7 Å. The polaron is bound by 152 meV, and its mass is 1.0.", "Holes, at Γ: the conductivity mass is 7.0, and α uses ⟨√m⟩² = 7.7. Summed over the polar modes, α is 10.90, and with a mean phonon of 50 meV the length √(ħ/2mω) is 3.1 Å. The polaron is bound by 769 meV, and its mass is 2000. With the band's anisotropy, the coupling is taken to add to the polaron's mass as α = 12.01 would in a round band. By direction and band, the masses run from about 4.1 to 14 or more, so one mass stands for them only roughly. The polaron's binding and mass are unsure, since so strongly coupled a carrier may well trap itself and hop, which a large polaron's model doesn't describe. None of these numbers for the holes counts as a value, since in r²SCAN another valley at a point near k = (0.35, 0, −0.68), or a flat stretch of the band, lies within 0.05 eV of their edge, and the model leaves that out.", "The remaining notes are on the crystal's structure and ground state.", "The crystal lies 8 meV per atom above another structure of this formula, one from the Materials Project in space group Cmce."]}, "run_times": {"this_property": ["r²SCAN DFPT Γ-point phonons, permittivity and Born charges with their ground state (24 atoms, 36 k-points, further k-points of its own for the field's response): 80 s on 16 vCPUs (Intel Xeon).", "r²SCAN single point with band energies (24 atoms, 36 k-points, bands at 105 k-points): 15 s on 16 vCPUs (AMD EPYC).", "r²SCAN single point with band energies, 3 runs (24 atoms, 36 k-points, bands at 10 k-points): 8 s each on 4 vCPUs (AMD EPYC), summing to 24 s.", "Together these used 27 vCPU-minutes."]}}